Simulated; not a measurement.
{"formula": "La6CoGa3", "space_group": "P2_1/c", "property": "magnetic ground state among collinear orders", "method": {"name": "r²SCAN", "program": "dft", "known_error": "On metals of V to Ni other than oxides and halides in our tests, it told rightly whether a magnet has a net moment or is an antiferromagnet in 82 of 96, made strong magnets' net moments 14% too large on average, and gave moments to 13 of 22 that have no magnetic order. Its competing phases and elements may have used any of our builds. Put on one zero, their energies agreed within 0.13 meV per atom in nine of ten, but about one magnetic run in fifty ended in another state."}, "notes": ["r²SCAN puts the magnetic metals Cr, Fe and Co too low in energy beside many of their compounds, so one that has been made can seem unstable, most of all where that element is among its competing phases."], "values": {"magnetic_order": "none", "kind_of_order_is_decided_in_this_method": true, "net_moment_μB_per_formula_unit": 0.0}, "structure": {"cell": {"a": 5.449, "b": 9.3, "c": 12.3, "beta": 116.31}, "sites": [["La", "4e", 0.0405, 0.176, 0.5461], ["La", "4e", 0.2353, 0.5015, 0.7295], ["La", "4e", 0.4278, 0.1593, 0.9423], ["Co", "2a", 0, 0, 0], ["Ga", "2d", 0.5, 0, 0.5], ["Ga", "4e", 0.2467, 0.6646, 0.2516]], "relaxed_in": "r²SCAN", "starting_structure": "a calculated one from the Alexandria database"}, "ground_state": {"method": "r²SCAN", "program": "dft", "energy_above_hull_meV_per_atom": 100}, "notes_on_the_results": {"notes": ["No lower state came from starting with parallel or opposed spins."]}}